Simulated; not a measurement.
{"formula": "Ca6Te5", "space_group": "C2/m", "property": "relaxed structure and formation energy", "method": {"name": "r²SCAN+rVV10", "program": "dft"}, "notes": ["A learned potential took the relaxation's first steps, and DFT finished it. No distortion of lower symmetry was looked for, except any that an order of spins or orbitals brings, so the crystal may be unstable against one.", "The values with spin–orbit coupling rest on a further run, with no atom moved. All the others leave it out.", "The hull is built from a list of measured and predicted phases of these elements, in the same method. Most of those were relaxed by a learned potential and then loosely by DFT, which in a few left the potential's cell as it was.", "A label such as Ca1 counts that element's sites, in the structure's order.", "The formation energy is relative to fcc Ca and trigonal Te.", "Our list of phases has no other structure of this formula, so none was compared."], "caution": "Some of these results are doubtful; see the notes after them.", "structure": {"cell": {"a": 7.691, "b": 13.314, "c": 7.692, "beta": 109.52}, "sites": [["Ca", "4i", 0.2582, 0, 0.7465], ["Ca", "8j", 0.2432, 0.3382, 0.7445], ["Te", "2a", 0, 0, 0], ["Te", "4g", 0, 0.331, 0], ["Te", "4h", 0, 0.1664, 0.5]], "relaxed_in": "r²SCAN+rVV10", "before_relaxation": {"source": "a calculated one from the Alexandria database", "space_group": "C2/m", "cell": {"a": 7.747, "b": 13.413, "c": 7.748, "beta": 109.53}, "sites": [["Ca", "4i", 0.2587, 0, 0.7466], ["Ca", "8j", 0.243, 0.3384, 0.7442], ["Te", "2a", 0, 0, 0], ["Te", "4g", 0, 0.3309, 0], ["Te", "4h", 0, 0.1662, 0.5]]}}, "values": {"formation_energy_eV_per_atom": -1.684, "energy_above_hull_meV_per_atom": 68, "cohesive_energy_eV_per_atom": 4.03, "band_gap_eV": 0.46, "gap_is_direct": false, "least_direct_gap_eV": 0.56, "density_g_per_cm3": 3.93, "volume_Å3_per_atom": 33.75, "magnetic_order": "none", "formation_energy_with_spin_orbit_eV_per_atom": -1.675, "band_gap_with_spin_orbit_eV": 0.46, "least_direct_gap_with_spin_orbit_eV": 0.56, "dimensions_of_bonding": 3, "is_polar": false, "nearest_neighbours_Å": {"Ca–Te": 3.13}, "neighbours": {"Ca1": "5 Te (4 at 3.15 and 1 at 3.21 Å) [CaTe₅ square pyramid]", "Ca2": "5 Te (2 at 3.13, 2 at 3.15 and 1 at 3.20 Å) [CaTe₅ square pyramid]", "Te1": "6 Ca (4 at 3.13 and 2 at 3.21 Å)", "Te2": "6 Ca (2 at 3.13, 2 at 3.15 and 2 at 3.20 Å)", "Te3": "6 Ca at 3.15 Å"}, "lowest_mixture_of_other_formulas": [{"formula": "CaTe", "space_group": "Fm-3m", "share_of_atoms": 0.909, "formation_energy_eV_per_atom": -1.927, "structure_is_from": "the Materials Project"}, {"formula": "Ca", "share_of_atoms": 0.091}], "energy_above_that_mixture_meV_per_atom": 68}, "notes_on_the_results": {"notes": ["With a gap as narrow as this crystal's, r²SCAN+rVV10 can put the wrong valley lowest, as it does in Ge.", "Through its 5 Te, each Ca shares edges with 8 Ca, and corners with 9 Ca (Ca–Te–Ca 87 to 180°).", "No moments survive from a start with parallel spins.", "The band gap is indirect, from a point near k = (0.36, 0.38, 0.17) to the zone-boundary point k = (0, 1, 0). The least direct gap lies at the zone-boundary point k = (0, 1, 0). Here k is in the reciprocal axes of the conventional cell.", "In r²SCAN+rVV10, a gap as narrow as this crystal's is often half the real one, or less."], "on_the_method": {"known_error": "On compounds with a large volume per atom in our tests, it missed measured formation enthalpies by 0.06 eV per atom and volumes by 1.7% on average. Its competing phases and elements may have used any of our builds. Put on one zero, their energies agreed within 0.13 meV per atom in nine of ten, but about one magnetic run in fifty ended in another state."}}, "run_times": {"relaxation_and_ground_state": ["The learned potential PET-MAD, first guess at the structure, which DFT may not use (11 atoms): 10 s on 4 vCPUs (AMD EPYC).", "r²SCAN+rVV10 single point, 2 runs (11 atoms): 10 s (32 k-points) and 27 s (3×3×3 k-mesh, spin-polarised) on 4 vCPUs (AMD EPYC).", "r²SCAN+rVV10 single point (11 atoms, 96 k-points): 7 s on 16 vCPUs (AMD EPYC).", "r²SCAN+rVV10 relaxation (11 atoms, 60 k-points, 5 steps): 11 s on 16 vCPUs (AMD EPYC).", "r²SCAN+rVV10 single point with band energies, 2 runs (11 atoms, 4×4×4 k-mesh): 9 s (bands at 20 k-points) and 15 s (bands at 95 k-points) on 16 vCPUs (AMD EPYC).", "r²SCAN+rVV10+SOC single point with band energies (11 atoms, 32 k-points, bands at 11 k-points): 17 s on 16 vCPUs (AMD EPYC).", "Together these used 19 vCPU-minutes."]}}